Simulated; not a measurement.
{"formula": "Li2SrCoO4", "space_group": "I-42m", "property": "magnetic ground state among collinear orders", "method": {"name": "r²SCAN+U (U = 2.3 eV on Co)", "program": "dft", "known_error": "On oxides and halides with a U in our tests, it told rightly whether a magnet has a net moment or is an antiferromagnet in 158 of 184, missed measured ordered moments by 0.3 μB on average, and gave an order to 10 of 11 that really have none. Its competing phases and elements may have used any of our builds. Put on one zero, their energies agreed within 0.13 meV per atom in nine of ten, but about one magnetic run in fifty ended in another state."}, "notes": ["The moments are spins alone, and a site's is that within a sphere whose radius is about 0.4 of its atom's shortest bond.", "In our tests on oxides, the gap in r²SCAN with a U missed measured ones by 0.5 eV on average, and was about as often too wide as too narrow."], "caution": "Some of these results are doubtful; see the notes after them.", "values": {"magnetic_order": "ferromagnetic", "kind_of_order_is_decided_in_this_method": true, "net_moment_μB_per_formula_unit": 5.0, "magnetisation_T": 0.62, "site_moments_μB": {"Co": 3.02, "O": 0.36}, "list_of_orders": [{"order": "parallel spins", "energy_meV_per_magnetic_atom": 0}, {"order": "spins opposed in 1/4 of the Co–Co pairs at 5.03 Å, half at 5.29 Å and none at 6.72 Å", "energy_meV_per_magnetic_atom": 9.4}, {"order": "spins opposed in half of the Co–Co pairs at 5.03 Å, none at 5.29 Å and all at 6.72 Å", "energy_meV_per_magnetic_atom": 17.9}, {"order": "spins opposed in half of the Co–Co pairs at 5.03 Å, half at 5.29 Å and all at 6.72 Å", "energy_meV_per_magnetic_atom": 18.9}, {"order": "spins opposed in all of the Co–Co pairs at 5.03 Å, none at 5.29 Å and none at 6.72 Å", "energy_meV_per_magnetic_atom": 37}]}, "structure": {"cell": {"a": 5.287, "c": 6.725}, "sites": [["Li", "4d", 0, 0.5, 0.25], ["Sr", "2a", 0, 0, 0], ["Co", "2b", 0, 0, 0.5], ["O", "8i", 0.1958, 0.1958, 0.3442]], "relaxed_in": "r²SCAN+U (U = 2.3 eV on Co)", "starting_structure": "a calculated one from the Alexandria database"}, "ground_state": {"method": "r²SCAN+U", "program": "dft", "energy_above_hull_meV_per_atom": 38}, "notes_on_the_results": {"notes": ["By their coarse meshes of k-points, the list's energies can be several meV off.", "This is the lowest state found from eight collinear starts. The list's distances and energies, per Co, are from rougher runs with fewer k-points, on the structure relaxed from parallel spins. With the full k-points, and relaxed only where that promised a gain, the best other state of short period (spins opposed in half of the pairs at 5.03 Å, half at 5.29 Å and all at 6.72 Å) lies 18.9 meV per Co higher. An order that turns over less often, as with two layers up and two down, or unevenly, as with one spin in four, lies closer to parallel spins, at +9.4 meV per Co with the full k-points, but isn't counted as the best other state. At least one more order whose period is longer than the shortest in its direction lies closer too, and isn't counted either. The list leaves out further states, from +19.1 up."]}}